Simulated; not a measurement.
{"formula": "La4PtTe2S", "space_group": "P2/m", "property": "surface energy and work function", "of": {"face": "(0 0 1)", "termination": "half a plane of Te, with La at 2.04 Å beneath it as cut"}, "method": {"name": "r²SCAN+rVV10 on a slab", "program": "dft", "known_error": "In our r²SCAN tests, work functions were 0.2 eV too low on average and up to 0.7 (37 faces of 16 crystals), and five elements' mean surface energies within 21% of measurement; compounds' are untested."}, "notes": ["The surface stress is rough: in our test on one face of a metal, it went from 0.8 to 1.9 N/m with the mesh and the thickness.", "The cut leaves half of one plane on each side, and a face that ends in a whole plane can have very different values.", "The cut breaks 18.4 La–Te (3.23 to 3.29 Å) bonds per nm², for the two new faces together.", "The slab is bare and stoichiometric. A learned potential (PET-OMat) chose its cut and starting positions, from which r²SCAN+rVV10 relaxed it. A reconstruction may have been missed, and no other thickness was tried.", "The values leave out spin–orbit coupling."], "structure": {"cell": {"a": 7.65, "b": 4.271, "c": 7.863, "beta": 109.51}, "sites": [["La", "2m", 0.266, 0, 0.775], ["La", "2n", 0.2277, 0.5, 0.213], ["Pt", "1a", 0, 0, 0], ["Te", "1f", 0, 0.5, 0.5], ["Te", "1g", 0.5, 0, 0.5], ["S", "1e", 0.5, 0.5, 0]], "relaxed_in": "r²SCAN+rVV10", "starting_structure": "a calculated one from the Alexandria database", "slab": {"atoms": 32, "thickness_A": 14.8, "surface_cell": {"a": 7.65, "b": 8.54, "gamma": 90.0}}}, "values": {"surface_energy_J_per_m2": 1.08, "work_function_eV": 4.55, "tensile_surface_stress_averaged_over_directions_N_per_m": 0.3, "outer_atoms_move_out_from_slab_middle_A": {"Te": -0.1}}, "ground_state": {"method": "r²SCAN+rVV10", "program": "dft", "energy_above_hull_meV_per_atom": 29, "magnetic_order": "none"}, "run_times": {"this_property": ["The learned potential PET-OMat, first guess at the structure, which DFT may not use (8 atoms): 9 s on 4 vCPUs (AMD EPYC).", "The learned potential PET-OMat, screening and relaxations of candidate slabs, 3 runs (at most 112 atoms): from 28 s (1 face) to 2.6 min (14 faces) on 16 vCPUs, summing to 3.6 min.", "r²SCAN+rVV10 relaxation in a fixed cell, 4 runs (cell with vacuum): from 38 s (16 atoms, 45 k-points, 4 steps) to 3.1 min (32 atoms, 25 k-points, 7 steps) on 16 vCPUs (Intel Xeon), summing to 6.8 min.", "r²SCAN+rVV10 single point, 8 runs: from 35 s (8 atoms, 819 k-points) to 98 s (32 atoms, 56 k-points, cell with vacuum) on 16 vCPUs (Intel Xeon), summing to 8.3 min.", "Together these used 5.0 vCPU-hours.", "These runs were for 4 cuts of its faces together."]}}